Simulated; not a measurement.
{"formula": "Mg2B2O5", "space_group": "P2_1/c", "property": "electric field gradients and quadrupole couplings", "method": {"name": "r²SCAN", "program": "dft", "known_error": "In our tests on 74 crystals, 83 quadrupole couplings of various elements lay typically 10% from the measured ones, and within 25% four times in five, though small ones can be far off."}, "notes": ["The gradients are for atoms at rest. Vzz is the tensor's principal value of largest size. A coupling is the size of eQVzz/h, for the isotope's tabulated quadrupole moment Q (Stone, IAEA, INDC(NDS)-0833, 2021). A site's number counts its element's sites in the structure's order.", "The remaining notes are on the crystal's structure and ground state.", "The gap in r²SCAN is typically 20 to 30% too narrow, by our tests."], "caution": "Some of these results are doubtful; see the notes after them.", "structure": {"cell": {"a": 9.197, "b": 3.109, "c": 12.393, "beta": 104.95}, "sites": [["Mg", "4e", 0.1025, 0.2557, 0.4372], ["Mg", "4e", 0.352, 0.7316, 0.3549], ["B", "4e", 0.1682, 0.1624, 0.6902], ["B", "4e", 0.3572, 0.6886, 0.091], ["O", "4e", 0.0549, 0.2535, 0.0978], ["O", "4e", 0.178, 0.2328, 0.2978], ["O", "4e", 0.2587, 0.7543, 0.4887], ["O", "4e", 0.2977, -0.072, 0.6814], ["O", "4e", 0.4932, 0.232, 0.3875]], "relaxed_in": "r²SCAN", "starting_structure": "a measured one from the Crystallography Open Database"}, "values": {"sites": {"Mg1": {"Vzz_1e21_V_per_m2": 0.6, "asymmetry": 0.23, "isotope": "25Mg", "quadrupole_coupling_size_MHz": 2.89, "highest_NQR_line_MHz": 0.857}, "Mg2": {"Vzz_1e21_V_per_m2": 0.87, "asymmetry": 0.7, "isotope": "25Mg", "quadrupole_coupling_size_MHz": 4.18, "highest_NQR_line_MHz": 1.16}, "B1": {"Vzz_1e21_V_per_m2": 2.7, "asymmetry": 0.49, "Vzz_axis": "at 90° to its shortest bond (to O)", "isotope": "11B", "quadrupole_coupling_size_MHz": 2.65, "highest_NQR_line_MHz": 1.38}, "B2": {"Vzz_1e21_V_per_m2": 2.8, "asymmetry": 0.48, "Vzz_axis": "at 90° to its shortest bond (to O)", "isotope": "11B", "quadrupole_coupling_size_MHz": 2.75, "highest_NQR_line_MHz": 1.43}, "O1": {"Vzz_1e21_V_per_m2": -5.84, "asymmetry": 0.94, "isotope": "17O", "quadrupole_coupling_size_MHz": 3.62, "highest_NQR_line_MHz": 0.966}, "O2": {"Vzz_1e21_V_per_m2": -6.3, "asymmetry": 0.78, "isotope": "17O", "quadrupole_coupling_size_MHz": 3.9, "highest_NQR_line_MHz": 1.07}, "O3": {"Vzz_1e21_V_per_m2": -6.04, "asymmetry": 0.78, "isotope": "17O", "quadrupole_coupling_size_MHz": 3.74, "highest_NQR_line_MHz": 1.02}, "O4": {"Vzz_1e21_V_per_m2": 8.65, "asymmetry": 0.76, "isotope": "17O", "quadrupole_coupling_size_MHz": 5.35, "highest_NQR_line_MHz": 1.47}, "O5": {"Vzz_1e21_V_per_m2": -7.96, "asymmetry": 0.47, "isotope": "17O", "quadrupole_coupling_size_MHz": 4.93, "highest_NQR_line_MHz": 1.42}}}, "ground_state": {"method": "r²SCAN", "program": "dft", "energy_above_hull_meV_per_atom": 0, "magnetic_order": "none"}, "notes_on_the_results": {"notes": ["By Löwdin's projections, B1's p orbital along the axis of Vzz holds 0.53 electrons, and the two across it 0.64 each on average; B2's p orbital along the axis of Vzz holds 0.52 electrons, and the two across it 0.64 each on average. These counts move charge from anions to cations, so they compare only between sites with like neighbours, and to about 0.03 electron. In our tests an imbalance of under 0.2 electron followed the gradient poorly.", "Where the asymmetry is near 1, Vzz's sign and axis say little."]}, "run_times": {"this_property": ["r²SCAN single point with electric field gradients (36 atoms, 120 k-points): 9 s on 16 vCPUs (AMD EPYC).", "r²SCAN single point (36 atoms, 120 k-points): 18 s on 16 vCPUs (AMD EPYC).", "Together these used 7.2 vCPU-minutes."]}}